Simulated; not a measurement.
{"formula": "YAl3", "space_group": "P6_3/mmc", "property": "relaxed structure and ground state", "method": {"name": "LDA", "program": "dft", "in_general": "The crystal is relaxed with density functional theory in a plane-wave PAW code, using LDA, the local density approximation, with spin. DFT starts from a learned potential's guess (PET-MAD or PET-OMat) where that lies near the starting structure, and from the starting structure too where the guess goes far. A few collinear magnetic orders are tried wherever a moment survives, and the relaxation keeps the starting symmetry unless such an order lowers it. All this is at 0 K, for perfectly ordered crystals, without zero-point energy, spin–orbit coupling, a Hubbard U or long-range dispersion forces.", "caveats": ["Its PAW files were made for PBE, and in tests two programs' LDA formation energies typically differed by 0.01 eV per atom, and by 0.02 in oxides."]}, "structure": {"cell": {"a": 6.15, "c": 4.557}, "sites": [["Y", "2c", "1/3", "2/3", 0.25], ["Al", "6h", 0.852, 0.704, 0.25]], "relaxed_in": "LDA", "starting_structure": "a calculated one from the Materials Project", "before_relaxation": {"space_group": "P6_3/mmc", "cell": {"a": 6.266, "c": 4.595}, "sites": [["Y", "2c", "1/3", "2/3", 0.25], ["Al", "6h", 0.8548, 0.7096, 0.25]]}}, "values": {"volume_Å3_per_atom": 18.66, "density_g_per_cm3": 3.78, "formation_energy_eV_per_atom": -0.469, "band_gap_eV": 0.0, "magnetic_order": "none"}, "notes_on_the_results": {"notes": ["Relaxed YAl₃: space group P6_3/mmc, 8 atoms in the primitive cell, 18.66 Å³ per atom, 3.78 g/cm³", "Neighbours: Y has 12 Al (6 at 3.01 and 6 at 3.08 Å) [anticuboctahedron]. Al has 6 Al (2 at 2.73 and 4 at 2.77 Å) and 4 Y (2 at 3.01 and 2 at 3.08 Å).", "Formation energy: −0.469 eV per atom, from hcp Y (space group P6_3/mmc) and fcc Al (space group Fm-3m).", "Magnetism: no moments survive from a start with parallel spins.", "Band gap (LDA): none, so it is a metal. The density of states at the Fermi level, averaged over about 0.1 eV, is 0.39 per eV per atom."]}, "run_times": {"this_calculation": ["LDA single point, 4 runs (8 atoms): from 3 s (288 k-points, spin-polarised, light settings) to 5 s (288 k-points, light settings) on 4 vCPUs (AMD EPYC), summing to 16 s.", "LDA relaxation, 2 runs (8 atoms): 6 s (288 k-points, 5 steps) and 6 s (704 k-points, 4 steps) on 4 vCPUs (AMD EPYC).", "LDA single point with band energies (8 atoms, 441 k-points, bands at 152 k-points): 7 s on 4 vCPUs (AMD EPYC).", "Together these used 2.3 vCPU-minutes."]}}